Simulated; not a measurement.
{"material": "amorphous HfTiO₄ on Ge", "family": "amorphous insulators on silicon, germanium and other cubic channels", "design": {"channel": "Ge", "host": "Ti", "guest": "Hf", "share": 0.5, "nitrogen": 0}, "what": "one periodic stack of amorphous HfTiO₄ and Ge(001), with two interfaces", "formula": "Hf21Ti21Ge88O100", "method": "A stack is periodic, with two abrupt interfaces on Ge(001), and has no native oxide, interlayer, hydrogen or fixed charge. The insulator has just enough extra anions to take the electrons of the faces' cut bonds. The insulator was melted and quenched between the faces by the learned potential PET-MAD, with every mass set to 25 u, under restraints that keep the channel whole, its back bonds free of anions, the anions apart and the film unpolarised. Then r²SCAN relaxed it for up to about eight steps at one k-point, with the channel's inner planes held, and lined up the two sides by the potentials at their atoms. The insulator's edges are medians over 6 cells of the glass alone, which PET-MAD quenched and r²SCAN relaxed. They are from PBE0 with 1/ε∞ of exact exchange, in one snapshot of PET-MAD's zero-point and 300 K vibrations. The channel's edges are HSE06's at r²SCAN's lattice, with the valence edge raised as spin–orbit coupling raises r²SCAN's. The code is our DFT code, but for the channel's lattice and spin–orbit shift and the glass's ε∞, which are VASP's.", "check_against_measurements": {"summary": "This method failed its check, against internal photoemission from one group on 12 channels and photoemission from seven groups on silicon. Between channels, a change in the insulator's conduction edge over the channel's valence edge was 0.68 eV off (root mean square), where 0.5 was allowed and predicting no change gives 0.70. A change of insulator was 0.69 eV off for electrons, against 0.64, and 0.87 for holes, against 0.92. Without silica, both were about twice as far off as predicting no change. Against internal photoemission, the conduction edges of insulators other than silica lay 0.5 eV too low on silicon, on average, and 0.5 eV too high on germanium. Barriers for holes were 0.7 eV too high on average, and Al₂O₃'s and HfO₂'s on silicon 0.9 to 2.3 eV too high. Nine of the alloy channels weren't compared, SiGe among them. The channel's gap, which the barrier for electrons subtracts, is unchecked, as are the density, the permittivity and the bonds.", "properties": {}}, "caveats": ["The potential feels no long-range field, and it sets where the ions near the interface end up, and so the interface's dipole. Melting eight pairs again in r²SCAN moved their mean barriers by up to 0.7 eV, and the standard errors leave that out.", "A stack has a gap if r²SCAN gives it over 0.3 eV at its one k-point. The others are averaged in, and the mean is unsound if they are the majority.", "By our own rule, a cell is partly crystallised if its cations' strongest Bragg peak is over half a perfect crystal's. Glassy ones have 0.15 to 0.4 of it, and some lie between.", "The hybrid's gaps of these glasses can miss those of real films by about 2 eV either way. Silica's is 9.9 eV against a measured 8.9 (Afanas'ev and Stesmans, 2000)."], "against_photoemission": "This very pair wasn't compared. In the check's HfO₂ on Ge, the insulator's conduction edge over the channel's valence edge is 0.52 eV above one group's measured value, and the barrier for holes is within 0.1 eV of what follows from that group's gap of the insulator. In the check's Hf₂La₂O₇ on Ge, the insulator's conduction edge over the channel's valence edge is 0.71 eV above one group's measured value, and the barrier for holes is 0.65 eV below what follows from that group's gap of the insulator. This design may miss by another amount.", "this_stack": {"electron_barrier_ev": 1.319, "hole_barrier_ev": 3.193, "r2scan_gap_at_one_k_point_ev": 0.747}, "mean_of_all_stacks": {"electron_barrier_ev": 1.588, "hole_barrier_ev": 2.921, "percent_with_a_gap": 100.0}, "partly_crystallised": false, "strongest_bragg_peak_of_the_cations": 0.255, "mean_atom_of_the_channel_faces": {"bonds_to_insulator_anions": 2.062, "bonds_to_insulator_cations": 0.0, "bonds_along_the_face": 0.0, "share_with_under_four_bonds": 0.0}, "largest_force_left_ev_angstrom": 0.061, "quench_ps": 13.8, "structure_from_learned_potential": {"lattice_angstrom": [[11.361, 0.0, 0.0], [0.0, 11.361, 0.0], [0.0, 0.0, 31.428]], "sites_fractional": [["Ge", 0.0462, 0.0077, 0.4633], ["Ge", 0.2458, 0.2335, 0.4644], ["Ge", 0.0117, 0.5355, 0.4531], ["Ge", 0.2372, 0.7191, 0.447], ["Ge", 0.5275, 0.0315, 0.4487], ["Ge", 0.7363, 0.2317, 0.4475], ["Ge", 0.5083, 0.5147, 0.4549], ["Ge", 0.7208, 0.7254, 0.4554], ["Ge", 0.1251, 0.3727, 0.4159], ["Ge", 0.3746, 0.1358, 0.4089], ["Ge", 0.1337, 0.8765, 0.4084], ["Ge", 0.3767, 0.6135, 0.4037], ["Ge", 0.6219, 0.3771, 0.4076], ["Ge", 0.888, 0.1116, 0.413], ["Ge", 0.6256, 0.8737, 0.4083], ["Ge", 0.8711, 0.6342, 0.4067], ["Ge", 0.0022, 0.2489, 0.3663], ["Ge", 0.2549, 0.0039, 0.3631], ["Ge", 0.0008, 0.7569, 0.3626], ["Ge", 0.2447, 0.49, 0.3631], ["Ge", 0.499, 0.2542, 0.3619], ["Ge", 0.7554, 0.9974, 0.364], ["Ge", 0.4993, 0.7507, 0.3623], ["Ge", 0.7504, 0.501, 0.3627], ["Ge", 0.125, 0.125, 0.3163], ["Ge", 0.375, 0.375, 0.3163], ["Ge", 0.125, 0.625, 0.3163], ["Ge", 0.375, 0.875, 0.3163], ["Ge", 0.625, 0.125, 0.3163], ["Ge", 0.875, 0.375, 0.3163], ["Ge", 0.625, 0.625, 0.3163], ["Ge", 0.875, 0.875, 0.3163], ["Ge", 0.0, 0.0, 0.2711], ["Ge", 0.25, 0.25, 0.2711], ["Ge", 0.0, 0.5, 0.2711], ["Ge", 0.25, 0.75, 0.2711], ["Ge", 0.5, 0.0, 0.2711], ["Ge", 0.75, 0.25, 0.2711], ["Ge", 0.5, 0.5, 0.2711], ["Ge", 0.75, 0.75, 0.2711], ["Ge", 0.125, 0.375, 0.2259], ["Ge", 0.375, 0.125, 0.2259], ["Ge", 0.125, 0.875, 0.2259], ["Ge", 0.375, 0.625, 0.2259], ["Ge", 0.625, 0.375, 0.2259], ["Ge", 0.875, 0.125, 0.2259], ["Ge", 0.625, 0.875, 0.2259], ["Ge", 0.875, 0.625, 0.2259], ["Ge", 0.0, 0.25, 0.1807], ["Ge", 0.25, 0.0, 0.1807], ["Ge", 0.0, 0.75, 0.1807], ["Ge", 0.25, 0.5, 0.1807], ["Ge", 0.5, 0.25, 0.1807], ["Ge", 0.75, 0.0, 0.1807], ["Ge", 0.5, 0.75, 0.1807], ["Ge", 0.75, 0.5, 0.1807], ["Ge", 0.125, 0.125, 0.1356], ["Ge", 0.375, 0.375, 0.1356], ["Ge", 0.125, 0.625, 0.1356], ["Ge", 0.375, 0.875, 0.1356], ["Ge", 0.625, 0.125, 0.1356], ["Ge", 0.875, 0.375, 0.1356], ["Ge", 0.625, 0.625, 0.1356], ["Ge", 0.875, 0.875, 0.1356], ["Ge", 0.9929, 0.0024, 0.0893], ["Ge", 0.252, 0.2514, 0.092], ["Ge", 0.9988, 0.5, 0.0897], ["Ge", 0.244, 0.7558, 0.0904], ["Ge", 0.5009, 0.0007, 0.0904], ["Ge", 0.7465, 0.2562, 0.0878], ["Ge", 0.4999, 0.4994, 0.0902], ["Ge", 0.7513, 0.7545, 0.0907], ["Ge", 0.136, 0.3802, 0.0472], ["Ge", 0.3712, 0.1243, 0.0477], ["Ge", 0.1136, 0.8739, 0.0448], ["Ge", 0.3754, 0.6335, 0.0492], ["Ge", 0.6117, 0.372, 0.041], ["Ge", 0.8697, 0.1278, 0.0427], ["Ge", 0.6391, 0.892, 0.0458], ["Ge", 0.8659, 0.6212, 0.0466], ["Ge", 0.0226, 0.2411, 0.0063], ["Ge", 0.2219, 0.0237, 0.0043], ["Ge", 0.0032, 0.7279, 0.0023], ["Ge", 0.2779, 0.4924, 0.0018], ["Ge", 0.483, 0.2366, 0.9953], ["Ge", 0.7231, 0.0391, 0.9923], ["Ge", 0.5116, 0.7575, 0.0101], ["Ge", 0.7101, 0.5351, 0.0007], ["O", 0.4041, 0.3873, 0.6739], ["O", 0.0767, 0.9921, 0.8672], ["O", 0.1746, 0.7615, 0.8978], ["O", 0.8474, 0.945, 0.5567], ["O", 0.4883, 0.5028, 0.5959], ["O", 0.5297, 0.7897, 0.552], ["Hf", 0.3682, 0.5434, 0.6457], ["Hf", 0.6505, 0.5285, 0.6202], ["Ti", 0.9758, 0.3319, 0.9119], ["O", 0.7313, 0.7938, 0.7038], ["O", 0.239, 0.0749, 0.6377], ["O", 0.9648, 0.7304, 0.5703], ["O", 0.8126, 0.2034, 0.5724], ["Ti", 0.1276, 0.424, 0.6074], ["O", 0.6961, 0.7829, 0.9072], ["O", 0.4215, 0.7874, 0.8957], ["O", 0.7958, 0.3097, 0.4913], ["Hf", 0.1676, 0.0934, 0.9058], ["O", 0.0967, 0.6272, 0.9771], ["Hf", 0.2246, 0.3869, 0.8371], ["O", 0.0947, 0.4202, 0.8894], ["O", 0.7709, 0.9968, 0.9416], ["Hf", 0.7078, 0.9784, 0.8824], ["O", 0.7707, 0.4818, 0.5698], ["O", 0.868, 0.8738, 0.8684], ["Ti", 0.7152, 0.4835, 0.7986], ["O", 0.3138, 0.0084, 0.878], ["O", 0.3539, 0.3754, 0.8821], ["O", 0.9637, 0.4837, 0.6255], ["O", 0.7607, 0.5089, 0.9486], ["O", 0.2949, 0.5506, 0.7116], ["O", 0.5917, 0.3099, 0.5457], ["O", 0.6168, 0.5452, 0.76], ["O", 0.2783, 0.5333, 0.9463], ["O", 0.0922, 0.4635, 0.7983], ["O", 0.0408, 0.531, 0.7209], ["Hf", 0.1795, 0.5867, 0.7587], ["O", 0.3001, 0.9084, 0.5616], ["Hf", 0.9326, 0.5622, 0.5592], ["O", 0.5588, 0.3433, 0.9234], ["O", 0.6769, 0.1581, 0.8822], ["O", 0.6872, 0.1724, 0.7256], ["Ti", 0.8192, 0.0647, 0.6023], ["O", 0.9215, 0.5342, 0.4986], ["Hf", 0.3262, 0.0983, 0.8199], ["O", 0.8116, 0.3256, 0.7924], ["Ti", 0.7448, 0.3254, 0.5453], ["O", 0.2745, 0.2588, 0.7868], ["O", 0.7211, 0.706, 0.6067], ["O", 0.6877, 0.1193, 0.6415], ["Hf", 0.3238, 0.2385, 0.645], ["O", 0.0773, 0.0826, 0.6992], ["O", 0.2956, 0.3905, 0.6011], ["O", 0.3146, 0.2689, 0.5127], ["O", 0.7568, 0.7786, 0.506], ["O", 0.8512, 0.5405, 0.7817], ["Ti", 0.4841, 0.8701, 0.7922], ["O", 0.966, 0.3454, 0.9694], ["O", 0.4687, 0.9551, 0.6324], ["Hf", 0.7667, 0.2504, 0.6767], ["Hf", 0.696, 0.8345, 0.5613], ["O", 0.4977, 0.2929, 0.754], ["Hf", 0.1256, 0.6011, 0.9124], ["O", 0.3969, 0.3884, 0.9846], ["O", 0.1709, 0.7241, 0.8007], ["O", 0.4104, 0.1802, 0.9471], ["Hf", 0.6755, 0.4553, 0.8968], ["O", 0.6468, 0.005, 0.5771], ["O", 0.9588, 0.6965, 0.6682], ["Ti", 0.5182, 0.1805, 0.9014], ["Ti", 0.4167, 0.4479, 0.9238], ["O", 0.0142, 0.9028, 0.7861], ["Ti", 0.8109, 0.7687, 0.6554], ["Hf", 0.301, 0.91, 0.6222], ["Ti", 0.9157, 0.5288, 0.6776], ["O", 0.1645, 0.7739, 0.7231], ["O", 0.949, 0.6346, 0.8991], ["O", 0.8318, 0.349, 0.8828], ["Hf", 0.6135, 0.6717, 0.7166], ["O", 0.1212, 0.8534, 0.6235], ["O", 0.3082, 0.4832, 0.7877], ["Ti", 0.4076, 0.8542, 0.5242], ["O", 0.0108, 0.1851, 0.9074], ["Hf", 0.3529, 0.3759, 0.738], ["Ti", 0.5475, 0.081, 0.6153], ["Ti", 0.1455, 0.1684, 0.7415], ["Ti", 0.0648, 0.1214, 0.6428], ["Hf", 0.4248, 0.3601, 0.5508], ["O", 0.9022, 0.1632, 0.6501], ["O", 0.0789, 0.4606, 0.5565], ["O", 0.1244, 0.2719, 0.6315], ["O", 0.0458, 0.9247, 0.5117], ["Ti", 0.1638, 0.8713, 0.7706], ["O", 0.3182, 0.889, 0.807], ["O", 0.1258, 0.1383, 0.9797], ["O", 0.4414, 0.202, 0.5974], ["O", 0.7618, 0.5835, 0.675], ["O", 0.2462, 0.5701, 0.8621], ["O", 0.4643, 0.9787, 0.4957], ["O", 0.5165, 0.7988, 0.744], ["O", 0.4545, 0.7128, 0.8199], ["O", 0.6459, 0.3599, 0.8399], ["Hf", 0.573, 0.7118, 0.8674], ["O", 0.2117, 0.2051, 0.8596], ["O", 0.6352, 0.1287, 0.4703], ["O", 0.6939, 0.5829, 0.8487], ["O", 0.2028, 0.0387, 0.7719], ["O", 0.316, 0.7398, 0.6468], ["O", 0.606, 0.8789, 0.8353], ["O", 0.5244, 0.5621, 0.9036], ["O", 0.9163, 0.8006, 0.9629], ["O", 0.6168, 0.6173, 0.4713], ["O", 0.6045, 0.6472, 0.9873], ["O", 0.0265, 0.2398, 0.7668], ["O", 0.8262, 0.9107, 0.6352], ["Ti", 0.7671, 0.2487, 0.8417], ["O", 0.239, 0.266, 0.7067], ["O", 0.5305, 0.6085, 0.6664], ["Hf", 0.2878, 0.7378, 0.8508], ["O", 0.1814, 0.5599, 0.6354], ["O", 0.6189, 0.1515, 0.9814], ["Ti", 0.9543, 0.9725, 0.8342], ["O", 0.4584, 0.1798, 0.8503], ["O", 0.4575, 0.1511, 0.6817], ["O", 0.5386, 0.0045, 0.9093], ["O", 0.2523, 0.9789, 0.9515], ["O", 0.4717, 0.0398, 0.7763], ["O", 0.4439, 0.4724, 0.5028], ["Ti", 0.9975, 0.8923, 0.5651], ["Hf", 0.9557, 0.4024, 0.763], ["O", 0.8321, 0.082, 0.8362], ["O", 0.3267, 0.757, 0.4902], ["O", 0.4403, 0.8592, 0.9762], ["Hf", 0.1394, 0.72, 0.6614], ["O", 0.8767, 0.3804, 0.7041], ["O", 0.6831, 0.3732, 0.6445], ["Ti", 0.402, 0.9261, 0.924], ["Ti", 0.8602, 0.7573, 0.9116], ["Ti", 0.532, 0.1517, 0.733], ["O", 0.0047, 0.0388, 0.5969], ["O", 0.1403, 0.1243, 0.4794], ["O", 0.1263, 0.6315, 0.4713]]}, "structure_after_r2scan": {"lattice_angstrom": [[11.361, 0.0, 0.0], [0.0, 11.361, 0.0], [0.0, 0.0, 31.428]], "sites_fractional": [["Ge", 0.0511, 0.0061, 0.4597], ["Ge", 0.2466, 0.234, 0.4611], ["Ge", 0.0136, 0.5332, 0.4507], ["Ge", 0.2414, 0.7158, 0.4463], ["Ge", 0.5258, 0.027, 0.4449], ["Ge", 0.7343, 0.2268, 0.4437], ["Ge", 0.517, 0.5075, 0.4523], ["Ge", 0.7259, 0.723, 0.4524], ["Ge", 0.1264, 0.3721, 0.4149], ["Ge", 0.3752, 0.1345, 0.407], ["Ge", 0.1392, 0.8732, 0.4074], ["Ge", 0.379, 0.6087, 0.4038], ["Ge", 0.6256, 0.3736, 0.4044], ["Ge", 0.8897, 0.1088, 0.4124], ["Ge", 0.6269, 0.8702, 0.407], ["Ge", 0.8744, 0.6318, 0.4051], ["Ge", 0.0024, 0.2479, 0.3654], ["Ge", 0.255, 0.0035, 0.3615], ["Ge", 0.0022, 0.7566, 0.3616], ["Ge", 0.2449, 0.4902, 0.362], ["Ge", 0.4986, 0.2533, 0.36], ["Ge", 0.7552, 0.9968, 0.363], ["Ge", 0.4982, 0.7483, 0.3616], ["Ge", 0.7519, 0.5013, 0.3609], ["Ge", 0.125, 0.125, 0.3163], ["Ge", 0.375, 0.375, 0.3163], ["Ge", 0.125, 0.625, 0.3163], ["Ge", 0.375, 0.875, 0.3163], ["Ge", 0.625, 0.125, 0.3163], ["Ge", 0.875, 0.375, 0.3163], ["Ge", 0.625, 0.625, 0.3163], ["Ge", 0.875, 0.875, 0.3163], ["Ge", 0.0, 0.0, 0.2711], ["Ge", 0.25, 0.25, 0.2711], ["Ge", 0.0, 0.5, 0.2711], ["Ge", 0.25, 0.75, 0.2711], ["Ge", 0.5, 0.0, 0.2711], ["Ge", 0.75, 0.25, 0.2711], ["Ge", 0.5, 0.5, 0.2711], ["Ge", 0.75, 0.75, 0.2711], ["Ge", 0.125, 0.375, 0.2259], ["Ge", 0.375, 0.125, 0.2259], ["Ge", 0.125, 0.875, 0.2259], ["Ge", 0.375, 0.625, 0.2259], ["Ge", 0.625, 0.375, 0.2259], ["Ge", 0.875, 0.125, 0.2259], ["Ge", 0.625, 0.875, 0.2259], ["Ge", 0.875, 0.625, 0.2259], ["Ge", 0.0, 0.25, 0.1807], ["Ge", 0.25, 0.0, 0.1807], ["Ge", 0.0, 0.75, 0.1807], ["Ge", 0.25, 0.5, 0.1807], ["Ge", 0.5, 0.25, 0.1807], ["Ge", 0.75, 0.0, 0.1807], ["Ge", 0.5, 0.75, 0.1807], ["Ge", 0.75, 0.5, 0.1807], ["Ge", 0.125, 0.125, 0.1356], ["Ge", 0.375, 0.375, 0.1356], ["Ge", 0.125, 0.625, 0.1356], ["Ge", 0.375, 0.875, 0.1356], ["Ge", 0.625, 0.125, 0.1356], ["Ge", 0.875, 0.375, 0.1356], ["Ge", 0.625, 0.625, 0.1356], ["Ge", 0.875, 0.875, 0.1356], ["Ge", 0.9929, 0.0001, 0.0889], ["Ge", 0.252, 0.2507, 0.0917], ["Ge", 0.9989, 0.4994, 0.0894], ["Ge", 0.2448, 0.7541, 0.0901], ["Ge", 0.5002, 0.9998, 0.0903], ["Ge", 0.747, 0.2545, 0.0875], ["Ge", 0.4996, 0.4976, 0.0895], ["Ge", 0.752, 0.7536, 0.0901], ["Ge", 0.1352, 0.3782, 0.0456], ["Ge", 0.3696, 0.1221, 0.0463], ["Ge", 0.1129, 0.8709, 0.0433], ["Ge", 0.3726, 0.6291, 0.0473], ["Ge", 0.6114, 0.3684, 0.0398], ["Ge", 0.8678, 0.1239, 0.0411], ["Ge", 0.6352, 0.8883, 0.0445], ["Ge", 0.8656, 0.6187, 0.0448], ["Ge", 0.022, 0.2374, 0.0054], ["Ge", 0.2194, 0.0213, 0.003], ["Ge", 0.0017, 0.7261, 0.0004], ["Ge", 0.2769, 0.4881, 0.9995], ["Ge", 0.4819, 0.2323, 0.9944], ["Ge", 0.719, 0.034, 0.9905], ["Ge", 0.5128, 0.7487, 0.0089], ["Ge", 0.7105, 0.5286, 0.999], ["O", 0.4016, 0.3824, 0.6718], ["O", 0.0698, 0.9882, 0.8642], ["O", 0.165, 0.7549, 0.892], ["O", 0.8582, 0.9487, 0.5481], ["O", 0.4843, 0.4948, 0.5934], ["O", 0.5445, 0.793, 0.5481], ["Hf", 0.3615, 0.5378, 0.6446], ["Hf", 0.6457, 0.5208, 0.6172], ["Ti", 0.9694, 0.3265, 0.9104], ["O", 0.726, 0.7886, 0.6972], ["O", 0.2325, 0.0698, 0.6355], ["O", 0.9567, 0.7292, 0.5652], ["O", 0.8254, 0.1997, 0.5649], ["Ti", 0.1227, 0.4243, 0.6051], ["O", 0.6905, 0.773, 0.9041], ["O", 0.4104, 0.7778, 0.8912], ["O", 0.7793, 0.3142, 0.4876], ["Hf", 0.1622, 0.0861, 0.904], ["O", 0.093, 0.6261, 0.9734], ["Hf", 0.2182, 0.3762, 0.8357], ["O", 0.0897, 0.4126, 0.8873], ["O", 0.7644, 0.9876, 0.9396], ["Hf", 0.7022, 0.9681, 0.8808], ["O", 0.7632, 0.471, 0.5659], ["O", 0.8624, 0.8655, 0.8665], ["Ti", 0.7017, 0.4699, 0.7957], ["O", 0.3054, 0.9992, 0.8761], ["O", 0.352, 0.3754, 0.8777], ["O", 0.9565, 0.4777, 0.6226], ["O", 0.7567, 0.4978, 0.9462], ["O", 0.2899, 0.5454, 0.7093], ["O", 0.5875, 0.2801, 0.5483], ["O", 0.6103, 0.5351, 0.7552], ["O", 0.2723, 0.524, 0.9431], ["O", 0.0848, 0.448, 0.7955], ["O", 0.029, 0.5254, 0.7196], ["Hf", 0.1745, 0.566, 0.7572], ["O", 0.3118, 0.9076, 0.5597], ["Hf", 0.9229, 0.5596, 0.5564], ["O", 0.5544, 0.3355, 0.9207], ["O", 0.6706, 0.1476, 0.8797], ["O", 0.6742, 0.156, 0.718], ["Ti", 0.823, 0.0632, 0.5947], ["O", 0.9216, 0.5296, 0.4961], ["Hf", 0.3222, 0.0866, 0.8183], ["O", 0.798, 0.3113, 0.7881], ["Ti", 0.7379, 0.3172, 0.5423], ["O", 0.2734, 0.2445, 0.7832], ["O", 0.725, 0.6874, 0.6014], ["O", 0.6811, 0.1245, 0.6306], ["Hf", 0.3125, 0.2354, 0.6445], ["O", 0.0726, 0.0867, 0.6971], ["O", 0.2889, 0.3918, 0.5999], ["O", 0.3114, 0.2721, 0.51], ["O", 0.7672, 0.7703, 0.5033], ["O", 0.8404, 0.5269, 0.7809], ["Ti", 0.4805, 0.8595, 0.7904], ["O", 0.9635, 0.3388, 0.9677], ["O", 0.4744, 0.972, 0.6255], ["Hf", 0.7589, 0.2407, 0.6729], ["Hf", 0.7128, 0.8318, 0.5587], ["O", 0.5035, 0.2898, 0.7559], ["Hf", 0.1195, 0.5952, 0.9094], ["O", 0.396, 0.3855, 0.9825], ["O", 0.1743, 0.7155, 0.7905], ["O", 0.4044, 0.1778, 0.9458], ["Hf", 0.6707, 0.4465, 0.8945], ["O", 0.6544, 0.0071, 0.5643], ["O", 0.9549, 0.6922, 0.6623], ["Ti", 0.5121, 0.1693, 0.9011], ["Ti", 0.4133, 0.4398, 0.9218], ["O", 0.0075, 0.8946, 0.7836], ["Ti", 0.8053, 0.7582, 0.6497], ["Hf", 0.3085, 0.9119, 0.6199], ["Ti", 0.912, 0.5212, 0.6754], ["O", 0.1549, 0.8064, 0.7128], ["O", 0.9424, 0.6263, 0.8968], ["O", 0.8264, 0.3401, 0.8796], ["Hf", 0.6106, 0.6652, 0.713], ["O", 0.1235, 0.8494, 0.6134], ["O", 0.304, 0.4675, 0.7851], ["Ti", 0.4157, 0.8492, 0.5218], ["O", 0.0073, 0.1812, 0.9043], ["Hf", 0.3551, 0.3628, 0.736], ["Ti", 0.5528, 0.0862, 0.5993], ["Ti", 0.1425, 0.17, 0.7408], ["Ti", 0.0598, 0.1185, 0.6411], ["Hf", 0.4242, 0.3536, 0.5501], ["O", 0.8944, 0.1541, 0.6462], ["O", 0.075, 0.4653, 0.5546], ["O", 0.1191, 0.2676, 0.6278], ["O", 0.0605, 0.9213, 0.508], ["Ti", 0.1571, 0.871, 0.7651], ["O", 0.3138, 0.8825, 0.8041], ["O", 0.1234, 0.1348, 0.9773], ["O", 0.4268, 0.2031, 0.5962], ["O", 0.7579, 0.577, 0.6724], ["O", 0.2336, 0.5636, 0.8564], ["O", 0.4562, 0.9761, 0.4912], ["O", 0.5166, 0.7921, 0.7414], ["O", 0.4491, 0.7031, 0.8166], ["O", 0.6387, 0.3497, 0.8381], ["Hf", 0.5648, 0.7021, 0.8657], ["O", 0.2072, 0.1977, 0.8575], ["O", 0.6307, 0.1269, 0.4662], ["O", 0.6806, 0.5719, 0.8451], ["O", 0.1991, 0.0337, 0.7688], ["O", 0.3141, 0.7419, 0.6438], ["O", 0.6013, 0.8682, 0.8329], ["O", 0.5195, 0.5545, 0.9027], ["O", 0.9132, 0.7961, 0.9604], ["O", 0.6212, 0.6154, 0.467], ["O", 0.6061, 0.6408, 0.985], ["O", 0.0194, 0.2305, 0.7669], ["O", 0.7993, 0.8954, 0.6216], ["Ti", 0.7596, 0.2375, 0.8396], ["O", 0.2178, 0.2808, 0.7053], ["O", 0.5258, 0.605, 0.6631], ["Hf", 0.2792, 0.7304, 0.8457], ["O", 0.1756, 0.5604, 0.6337], ["O", 0.6127, 0.1431, 0.977], ["Ti", 0.9474, 0.9636, 0.8317], ["O", 0.4508, 0.1708, 0.8503], ["O", 0.4191, 0.1558, 0.6913], ["O", 0.5311, 0.9927, 0.9066], ["O", 0.2493, 0.9724, 0.9502], ["O", 0.4683, 0.0322, 0.777], ["O", 0.4657, 0.4579, 0.5015], ["Ti", 0.0049, 0.8884, 0.5605], ["Hf", 0.9435, 0.3912, 0.7608], ["O", 0.8248, 0.0725, 0.833], ["O", 0.3314, 0.7465, 0.4904], ["O", 0.4411, 0.8427, 0.9718], ["Hf", 0.1349, 0.7268, 0.6555], ["O", 0.8707, 0.3704, 0.7006], ["O", 0.6783, 0.3668, 0.6417], ["Ti", 0.3948, 0.9137, 0.9223], ["Ti", 0.8551, 0.7496, 0.91], ["Ti", 0.522, 0.1455, 0.7344], ["O", 0.0002, 0.0311, 0.5955], ["O", 0.1363, 0.1291, 0.4748], ["O", 0.1259, 0.6309, 0.4688]]}, "definitions": "The barrier for holes is the channel's valence edge less the insulator's, and that for electrons is the insulator's conduction edge less the channel's. By our own rule, the glass's valence edge passes over one filled level for every 20 anions, which in oxides usually puts it 0.2 to 0.7 eV under the highest, and with nitrogen can put it further. Its conduction edge passes over up to as many empty levels that are spread over fewer than ten atoms.", "run_times": ["r²SCAN and HSE06 on the channel's crystal in our DFT code (8 atoms): 44 s on 16 vCPUs (Intel Xeon).", "melt, quench and vibrations of the glass with PET-MAD, 6 runs (102 atoms): 2,140 to 2,190 s each on 4 vCPUs (AMD EPYC).", "r²SCAN relaxation of the glass in our DFT code, 6 runs (102 atoms): 198 to 529 s each on 16 vCPUs (AMD EPYC, Intel Xeon).", "levels of the glass in our DFT code, once with HSE06 and twice with dielectric-dependent PBE0, 6 runs (102 atoms): 435 to 1,007 s each on 16 vCPUs (AMD EPYC, Intel Xeon).", "melt and quench of the insulator on the channel with PET-MAD, 10 runs (230 atoms): 632 to 1,403 s each on 16 vCPUs (AMD EPYC, Intel Xeon).", "r²SCAN relaxation of the stack in our DFT code, 10 runs (230 atoms): 281 to 1,574 s each on 16 vCPUs (AMD EPYC, Intel Xeon)."]}